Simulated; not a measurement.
{"formula": "InSnO2", "space_group": "R-3m", "property": "optical response and colour of a metal", "method": {"name": "r²SCAN", "program": "dft", "known_error": "In our tests on 21 metals, its reflectance near 633 nm missed the measured one by 4 percentage points in the median, but by 19 to 28 in copper, TiN and AuAl₂, and in an earlier test by 38 in VN."}, "notes": ["The spectrum is that of independent particles, without local fields or spin–orbit coupling. The free electrons' damping isn't calculated, but taken as 0.1 eV. The transitions between bands are smeared by 0.1 eV, and their lifetimes, which would smooth peaks and dips, are left out.", "The lowest plasmon is taken as the first energy at which ε₁ rises through zero with an ε₂ under 2, or under 5 if that zero is sharp. The strongest peak of energy loss can lie far higher. Over 8 eV ε₁ often grazes zero, so the plasmon can be many eV wide, and another zero could have counted. Its energy hasn't been tested against measurement."], "structure": {"cell": {"a": 3.279, "c": 20.344}, "sites": [["In", "3a", 0, 0, 0], ["Sn", "3b", 0, 0, 0.5], ["O", "6c", 0, 0, 0.3873]], "relaxed_in": "r²SCAN", "starting_structure": "a calculated one from the Alexandria database"}, "values": {"unscreened_plasma_energy_of_free_electrons_eV": 5.76, "least_unscreened_plasma_energy_over_polarisations_eV": 1.73, "polarisation_of_plasmon_and_onset": "across c", "lowest_plasmon_eV": 15.23, "interband_onset_eV": null, "reflectance_percent": {"450 nm": 45, "550 nm": 62, "633 nm": 66, "650 nm": 66}, "permittivity_at_633_nm": {"ε1": -4.7, "ε2": 1.4}, "interband_ε2": {"0.5 eV": 7.4, "0.75 eV": 7.6, "1 eV": 8.1, "1.25 eV": 4.1, "1.5 eV": 1.8, "2 eV": 0.98, "3 eV": 2.3, "5 eV": 3.2}, "plasmonic_quality_−ε1/ε2_at_633_nm": 3.2, "colour_CIELAB": {"L*": 82, "a*": -1, "b*": 15, "C*": 15}, "sunlight_absorbed_by_an_opaque_piece_percent": 39, "daylight_through_a_10_nm_film_percent": 64, "width_of_hyperbolic_range_eV": 2.18, "absorption_of_a_small_sphere_in_water_um2_per_um3": {"400 to 700 nm": 48, "700 to 1350 nm": 1.5}, "mean_interband_ε2_from_800_to_2500_nm": 5.9}, "ground_state": {"method": "r²SCAN", "program": "dft", "energy_above_hull_meV_per_atom": 107, "magnetic_order": "none"}, "notes_on_the_results": {"notes": ["A reflectance is a flat surface's at normal incidence, and the colour is that of its mirror reflection in daylight. They and ε are means over polarisations. The film is free-standing, and the sunlight is AM1.5G. The sphere is far smaller than the wavelength, and a value for a range is a mean over photon energy.", "The crystal is so anisotropic that the film is calculated from the whole tensor of ε, and not from its mean. The film's value is the daylight that passes through flat grains which are much wider than the wavelength, averaged over all their orientations, for unpolarised light that falls face on. A single crystal 10 nm thick would pass 43 to 79%, depending on its orientation. A film whose grains are far smaller than its thickness would pass 60%, by Bruggeman's effective medium. We haven't tested either model of the grains against a measured film, and grains of a size between them can give a value outside both.", "The free electrons' plasma energy is 5.76 eV (7.0 across c and 1.7 along c). The plasmon is given for light polarised across c, where the crystal conducts best. That polarisation's ε₁ first rises through zero at 3.82 eV, but with an ε₂ of 2.3 that is too damped to count as a plasmon. With such a loss a zero counts only if its width is under a fifth of its energy, and this one's width is more than that energy. The lowest zero that is sharp, or has little loss, is the plasmon at 15.23 eV. By axis, the lowest plasmons are: none under 8 eV (a zero at 3.82 eV is too damped) across c and 0.68 eV along c.", "Up to 8 eV, the mean ε₂ of the transitions between bands has a local peak of 8.5 at 0.9 eV. For light polarised across c, the ε₂ of the transitions between bands is already over 1 at 0.3 eV, the lowest energy that is looked at, so no onset is given. A clear window, in which it stays under 1 just above the plasmon, is looked for only where the plasmon lies under 5 eV.", "At 633 nm, by axis, ε is −10 + 2.0i across c and 6.1 + 0.31i along c. Depending on the polarisation, it reflects 89% across c and 18% along c, a contrast of 71 points.", "Between 0.5 and 5 eV, a small sphere of it in water absorbs with its most prominent peak at 2.53 eV, where its cross-section for each volume is 82 μm² per μm³ and ε is −3.7 + 2.2i for the polarisation that absorbs most. The sphere's plasmon needs ε₁ near −3.5 and a small ε₂.", "From 0.75 eV to 2.93 eV the crystal is hyperbolic: ε₁ is negative for one polarisation and positive for another, and in both larger in size than ε₂. The loss matters least at 1.72 eV, where ε is −15 + 2.6i across c and 5.6 + 0.32i along c. Its lower end is set by the positive ε₁, and just beyond it ε is 0.99 + 1.1i along c. Its upper end is set by the negative ε₁, and just beyond it ε is −2.3 + 2.3i across c."]}, "run_times": {"this_property": ["r²SCAN single point with independent-particle optics (4 atoms, 1,323 k-points, 20 empty bands): 3.4 min on 4 vCPUs (AMD EPYC)."]}}